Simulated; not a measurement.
{"step": "Mo(CH3NCH2)(N(CH3)2)3* → Mo(N(CH3)2)3* + CH3NCH2*", "face": "Mo₃Si(110)", "about": "Part of a network of reactions for the thermal atomic layer deposition of Mo3Si on itself. The slab was cut from the crystal at rev-vdW-DF2's lattice (a = 4.891 Å), and is 6.7 Å thick, with its lowest 44% of atoms held and Si outermost. In rev-vdW-DF2 it had the lowest surface energy of 15 endings of 5 low-index faces that aren't polar, each in its smallest cell, at chemical potentials midway between those of the film's equilibria with its two neighbouring solids. In rev-vdW-DF2's tests of this slab with Cl, CO and an adatom, a finer k-mesh than the energies' moved an energy of adsorption by up to 0.008 eV (0.5%), a wider cell (where the site was the same) by 0.005 eV (0.3%), and more held layers by 0.05 eV (3.1%), where the percentages are of those energies' mean size.", "method": "Plane-wave PAW DFT in our DFT code. rev-vdW-DF2 made the structures and vibrations, from starts that learned potentials proposed, and r²SCAN+rVV10, optB88-vdW and RPBE are single points on those structures. optB88-vdW is close kin to rev-vdW-DF2, so their agreement shows little, and RPBE has no dispersion, so it binds large fragments too weakly. A star marks what is adsorbed. Each fragment is alone in its cell on a clean face, where a film that grows is crowded and rough. Energies are electronic, with no zero-point energy unless they say so. The slab is Mo72Si36, with its lowest 48 atoms held, in a cell of 2.03 nm² by 25 Å, with a dipole correction. Its k-mesh is 2×2 shifted for structures and 2×2 shifted for energies, which are extrapolated from a Gaussian smearing of 0.2 eV. Each energy had a search for lower electronic states. rev-vdW-DF2's also tested for a magnet, and the other methods have spin only where it found one. Wavenumbers are with the slab held still, so by the reduced mass the stretch of a bond to one of its atoms is too low, by up to about half where that atom is much the lighter. Reactants and products are each at their lowest found, and apart, from runs that aren't among those timed here. Atoms count as bonded within 1.22 times the sum of their covalent radii plus 0.1 Å, and hollows of different stacking aren't told apart.", "search": "The learned potential PET-MAD began 18 scans and 40 guesses with the bonds half made, and refined the lowest, which it also tried at 24 other places. Another learned potential climbed from 32 copies of the lowest tops. DFT tried 2 of the lowest paths, and a lower one may exist. Moves between sites and conformers are taken to be faster than the step. One calculator jumped between all these structures, which is the likely cause of any warning on its trajectory's energy.", "known_errors": ["Against 15 barriers of small molecules on Ru, Rh, Ir and NiAl, derived from measurements (three are those of functionals that match molecular beams, one of them RPBE), the mean absolute error was 0.41 eV (46% of the mean size) in rev-vdW-DF2, 0.50 (55%) in r²SCAN+rVV10, 0.35 (39%) in optB88-vdW and 0.16 (18%) in RPBE. On average rev-vdW-DF2 put the 7 from the gas 0.56 eV (77%) too low, the 5 splittings on the surface 0.29 eV (31%) too low and the 3 recombinations 0.28 eV (22%) too high. In rev-vdW-DF2, 29 differences between them of over 0.2 eV (0.87 on average) were 58% off, and 86% had the right sign. So rev-vdW-DF2 missed our pass mark (0.2 eV and 25%, with differences under 50% off and 85% right in sign). RPBE met it. Trends between faces are barely tested. No measured case had a halogen, a precursor or a large ligand, or was on Mo or a silicide.", "In all 26 whole reactions that were checked against tabulated enthalpies (of metal halides, carbonyls and RuO₄), all four methods put the way from the gaseous precursor to the film too far uphill, by a mean 1.6 to 1.9 eV a molecule (47% to 57% of the mean size). Their spread doesn't show this error, and how it's shared among the steps is unknown.", "A random 162 steps were searched again on PET-MAD alone, about three times as hard and from another seed. In rev-vdW-DF2 its top was over 0.1 eV lower (about 14% of a typical barrier) in 24, and that much higher in 11. Only 10 of the lower ones were converged saddles that lead to the products, and those were at most 0.5 eV lower.", "As a test of the program alone, VASP made r²SCAN+rVV10 single points on the same structures for 1099 steps of smaller fragments without spin. Its barriers differed from our DFT code's by a mean 0.004 eV (0.6% of their mean size), and by at most 0.03."], "outcome": "The top is a saddle that was converged on DFT's forces, with a negative curvature along its mode. DFT relaxations from its two sides gave the structures before and after it. Those could stop at 0.05 eV/Å, so either may be a shelf and no true minimum.", "top_above_the_reactants_eV": {"rev-vdW-DF2": 0.27, "r²SCAN+rVV10": 0.32, "optB88-vdW": 0.23, "RPBE": 0.06, "range": "0.26 eV, 118% of their mean size (0.09 eV without RPBE)"}, "reaction_energy_eV": {"rev-vdW-DF2": -1.02, "r²SCAN+rVV10": -0.93, "optB88-vdW": -1.07, "RPBE": -1.14, "range": "0.21 eV, 20% of their mean size (0.14 eV without RPBE)", "signs": "agree"}, "rates": {"about": "By transition-state theory, at kT/h over the highest in free energy of the top and the two sides, with no tunnelling, diffusion or count of equivalent paths. Where two fragments meet, a constant is per site, and is to be multiplied by both coverages. The adsorbate's atoms vibrate harmonically on a rigid slab, with imaginary modes and those under 50 cm⁻¹ raised to that, which understates the entropy of what is loosely bound.", "°C": [200, 300, 400], "forward": {"rev-vdW-DF2_zero_point_change_to_the_top_eV": 0.01, "rev-vdW-DF2_prefactor_over_the_top_at_300_°C_per_s": "9.7e+12", "log10_rate_constant_per_s": {"rev-vdW-DF2": [9.9, 10.5, 10.9], "r²SCAN+rVV10": [9.4, 10.1, 10.5], "optB88-vdW": [10.4, 10.9, 11.2], "RPBE": [12.1, 12.3, 12.4], "range": [2.7, 2.2, 1.9], "range_without_RPBE": [1.0, 0.8, 0.7]}}, "backward": {"rev-vdW-DF2_zero_point_change_to_the_top_eV": -0.04, "rev-vdW-DF2_prefactor_over_the_top_at_300_°C_per_s": "6.9e+13", "log10_rate_constant_per_s": {"rev-vdW-DF2": [0.4, 2.8, 4.5], "r²SCAN+rVV10": [0.9, 3.2, 4.9], "optB88-vdW": [0.4, 2.8, 4.5], "RPBE": [1.4, 3.6, 5.2], "range": [1.0, 0.8, 0.7], "range_without_RPBE": [0.5, 0.4, 0.4]}}}, "in_rev-vdW-DF2": {"apart": {"Mo(CH3NCH2)(N(CH3)2)3*": "Mo to 2 Mo and 2 Si; C to 1 Mo; N to 1 Si (×3)", "Mo(N(CH3)2)3*": "Mo to 3 Mo and 1 Si; N to 1 Mo (×2)", "CH3NCH2*": "C to 1 Mo; N to 1 Mo and 1 Si"}, "along_the_path": {"before": {"eV_against_the_top_on_the_structures_mesh": -0.25, "parting_Mo1–C2_Å": 2.48, "bonded": "Mo to 2 Mo and 2 Si; C to 1 Mo; N to 1 Si (×3)"}, "top": {"eV_against_the_top_on_the_structures_mesh": 0.0, "parting_Mo1–C2_Å": 3.26, "bonded": "Mo to 2 Mo and 2 Si; N to 1 Si (×3)"}, "after": {"eV_against_the_top_on_the_structures_mesh": -0.26, "parting_Mo1–C2_Å": 5.19, "bonded": "Mo to 2 Mo and 2 Si; N to 1 Si (×3)"}}, "at_the_top": {"bonds_to_the_slab_Å": {"Mo1–Mo(s)": [2.44, 2.9], "Mo1–Si(s)": [2.71, 2.71], "N5–Si(s)": [1.87], "N14–Si(s)": [1.85], "N32–Si(s)": [1.85]}, "own_bonds_Å": {"C2–N5": 1.32, "N5–C6": 1.46, "Mo1–N14": 2.31, "C10–N14": 1.48, "N14–C15": 1.47, "Mo1–N23": 2.0, "C19–N23": 1.45, "N23–C24": 1.45, "Mo1–N32": 2.24, "C28–N32": 1.47, "N32–C33": 1.47}, "bader_charge_e": -1.29, "bader_charges_e": {"Mo1": 0.93, "C2": 0.44, "N5": -1.39, "C6": 0.33, "C10": 0.28, "N14": -1.35, "C15": 0.31, "C19": 0.34, "N23": -1.04, "C24": 0.33, "C28": 0.3, "N32": -1.35, "C33": 0.31}, "work_function_eV": {"clean": 4.7, "with_it": 3.6}, "d_band_centre_of_the_bonded_atoms_when_clean_eV": -0.28, "largest_move_of_a_slab_atom_Å": 0.15, "wavenumbers_cm-1": "94i 42 67 78 85 91 102 111 126 131 145 154 158 169 185 202 212 216 220 226 237 253 261 273 283 294 299 301 305 312 331 349 443 455 501 507 514 522 591 743 890 902 926 935 1004 1014 1024 1044 1062 1066 1069 1087 1094 1100 1117 1125 1129 1141 1188 1205 1213 1215 1347 1360 1371 1377 1383 1394 1396 1398 1409 1410 1412 1416 1421 1424 1426 1429 1435 1440 1443 1447 1449 1454 1484 2830 2845 2854 2876 2887 2891 2895 2901 2917 2920 2945 2952 2956 2965 2967 2969 2976 3003 3009 3010 3024 3063 3094", "structure_Å": "Mo1 0.00 0.00 1.69; C2 2.87 -1.46 2.16; H3 2.66 -1.17 3.19; H4 3.16 -0.71 1.42; N5 3.16 -2.72 1.87; C6 3.21 -3.75 2.90; H7 2.49 -4.55 2.69; H8 3.02 -3.32 3.89; H9 4.22 -4.20 2.89; C10 0.75 3.05 2.25; H11 -0.23 3.15 1.75; H12 1.39 3.93 2.02; H13 0.54 3.05 3.34; N14 1.43 1.80 1.86; C15 2.70 1.73 2.59; H16 3.23 2.69 2.51; H17 3.36 0.96 2.18; H18 2.52 1.52 3.66; C19 -0.09 0.37 4.68; H20 0.15 1.32 5.20; H21 -0.72 -0.23 5.38; H22 0.85 -0.18 4.52; N23 -0.78 0.60 3.43; C24 -2.03 1.31 3.62; H25 -2.56 1.44 2.67; H26 -2.70 0.76 4.32; H27 -1.86 2.31 4.07; C28 -0.36 -3.00 2.66; H29 0.61 -3.17 2.18; H30 -0.20 -2.71 3.71; H31 -0.93 -3.94 2.64; N32 -1.09 -1.94 1.94; C33 -2.45 -1.83 2.49; H34 -2.40 -1.62 3.57; H35 -3.01 -2.77 2.33; H36 -2.99 -1.01 1.99; Mo(s) -1.05 0.61 -0.43; Mo(s) 1.53 -1.02 -0.55; Si(s) -0.92 -1.98 0.09; Si(s) 1.49 1.53 0.03; Si(s) 3.08 -3.15 0.06"}}, "notes": ["Whatever has over nine atoms other than H is in a wider cell than the rest. Each energy is taken against its own cell's clean slab."], "run_times": ["a search for a fragment's poses with the learned potential PET-MAD (144 atoms): 1,718 s on 16 vCPUs (Intel Xeon).", "a search for a step's saddles with the learned potential PET-MAD (144 atoms): 1,879 s on 16 vCPUs (AMD EPYC).", "rev-vdW-DF2 search for a saddle and its ends in our DFT code, with the learned potential PET-MAD choosing the steps (144 atoms): 1,684 s on 16 vCPUs (AMD EPYC).", "rev-vdW-DF2 relaxation of a slab in our DFT code (108 atoms): 55 s on 16 vCPUs (AMD EPYC).", "rev-vdW-DF2 single point on a slab in our DFT code, with a search for lower electronic states, 3 runs (108 to 144 atoms): 33 to 341 s each on 16 vCPUs (AMD EPYC).", "r²SCAN+rVV10 single point on a slab in our DFT code, with a search for lower electronic states, 2 runs (108 to 144 atoms): 122 to 188 s each on 16 vCPUs (AMD EPYC).", "optB88-vdW single point on a slab in our DFT code, with a search for lower electronic states, 2 runs (108 to 144 atoms): 48 to 144 s each on 16 vCPUs (AMD EPYC).", "RPBE single point on a slab in our DFT code, with a search for lower electronic states, 2 runs (108 to 144 atoms): 31 to 77 s each on 16 vCPUs (AMD EPYC, Intel Xeon).", "searches for saddles and their ends with a learned potential, and not DFT (144 atoms): 32 s on one shared H100.", "rev-vdW-DF2 force constants of an adsorbate by finite differences in our DFT code, 6 runs (144 atoms): 1,305 to 2,829 s each on 16 vCPUs (AMD EPYC, Intel Xeon)."]}